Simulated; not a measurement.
{"title": "HF replacing OH on (*Ge)₂(*GeH)Ge(OH), with H₂O as the proton's relay, on Ge(100)-(2×1), with one OH and one H on each dimer, and every OH on the same side of the row, at site 2", "sort": "exchange of an end group", "process": "chemical etching, by neutral molecules or atoms in a vacuum, with no ions, light or solvent", "equation": "(*Ge)₂(*GeH)Ge(OH) + HF(g) + H₂O(g) → (*Ge)₂(*GeH)GeF + H₂O(g) + H₂O(g)", "notation": "A star marks an atom that is bound to the rest of the solid, a dot a dangling bond, and (g) one molecule or atom in the gas.", "surface": "Ge(100)-(2×1), with one OH and one H on each dimer, and every OH on the same side of the row.", "molecules": ["HF, hydrogen fluoride", "H₂O, water"], "series": [{"series": "A molecule breaks one of a surface atom's bonds (the etchant: HF; the surface: Ge(100)-(2×1), with one OH and one H on each dimer, and every OH on the same side of the row; the site: 2; the bond: to OH; the atom's end groups: (OH); the atom's bonds to the solid: 3)", "what_changes": "the proton's relay", "here": "H₂O"}, {"series": "A molecule breaks one of a surface atom's bonds (the etchant: HF; the proton's relay: H₂O; the atom's end groups: (OH); the atom's bonds to the solid: 3; the kind of bond: an end group's)", "what_changes": "the surface and its site", "here": "Ge(100)-(2×1), with one OH and one H on each dimer, and every OH on the same side of the row; site 2; (*Ge)₂(*GeH)Ge(OH); bond to OH"}], "method": {"slab": "The slab was cut from the bulk crystal, with 7 atomic layers and an H-capped back. The lowest 2 layers and their H are held. The best arrangements from annealing with the learned potential PET-MAD-S were at most 0.01 eV lower in DFT. For this record DFT relaxed all but the 32 held atoms of the slab's 84 (Ge₅₆H₂₄O₄), in a periodic cell of 11.31 by 11.31 Å at 90° (1.28 nm²) that is 27.5 Å high.", "dft": "Plane-wave PAW DFT, with a cutoff of 570 eV (around which the plane waves fade out), a 2×2 mesh of k-points shifted from Γ by 0.5 and 0.5 of a step, Gaussian smearing of 0.01 eV and a dipole correction. Each gas is one molecule in a box, at the same cutoff. Structures were converged on r²SCAN+rVV10's own forces, to 0.03 eV/Å unless a doubt says otherwise, by our optimiser, in which a learned potential only chooses the next point. Each energy is then a single point with a search for lower electronic states, magnetic ones included. The values in HSE06-D3(BJ), rev-vdW-DF2, RPBE and ωB97M-V are such single points on r²SCAN+rVV10's structures, and not those methods' own minima or saddles. RPBE has no dispersion term, so can put a state that dispersion binds, as it does a large adsorbed molecule, far too high.", "search": "Paths were searched with the potential PET-MAD (PET-MAD-S 1.6, learned from r²SCAN without spin), with D3(BJ) added. From 1 choice of reacting atoms it relaxed 179 poses with the bonds half made, tried to climb from 26 of them to saddles, and drove the bonds from 16 other starts, and found 39 paths, repeats included. 3 of the lowest paths were then tried in DFT. The record gives one that runs downhill from the gas if there is one, and otherwise the lowest, preferring those without side reactions. Each saddle has a negative curvature in DFT, and was followed down on both sides. A lower path, or another reaction altogether, may exist. Any barrier between the gas and the path's start wasn't searched for in DFT. Beside those counts, a second search from 39 new starts, with another learned potential, offered DFT one further path. The path that is given came from it. The lowest product was also sought by a second search, from new starts. Adsorbed forms were then sought again, by 236 relaxations on PET-MAD, this time also keeping those in which a proton passes to a base. DFT relaxed none of the new forms. DFT also relaxed an adsorbed form that an earlier search had met on this surface, for this step or another. That gave the adsorbed complex.", "clusters": "A value “on a cluster” is the slab's in ωB97M-V, plus the named method's less ωB97M-V's on H13FGe4O2, which is cut from each structure around the reacting atoms, with H on its 8 cut bonds. A gas is its own cluster. Those runs are the DFT code's, all-electron and scalar-relativistic, with the functionals in x2c-TZVPPall with added diffuse functions, and with no counterpoise correction. CCSD(T) is on restricted Hartree–Fock orbitals, with a frozen core and frozen natural orbitals, in x2c-TZVPPall, and MP2 adds the step to x2c-QZVPPall with diffuse functions, without extrapolating. Whatever the cluster leaves out, such as most of a molecule's binding by dispersion, stays the hybrid's. As a test of the cut, the change from r²SCAN+rVV10 to ωB97M-V in the barrier differs by 0.02 eV between cluster and slab, or 3% of that value.", "zero_point_terms": "They are harmonic, from the vibrations of 12 atoms at and around the reacting bonds, with all the others held.", "warnings": "The optimiser's points go through the program's interface for dynamics, which can warn of a trajectory's energy whenever the search jumps to an unrelated structure. A real change of electronic state at a given structure shows against its single point, and is then listed as a doubt."}, "known_errors": ["Where 17 saddles from the same search were set against experiments, mostly for small molecules on silicon and metals, r²SCAN+rVV10's energy from the gas was off by 0.38 eV on average (70% of their mean size), and too low in 16. Against seven measured activation energies of eliminations from silanes, halodisilanes and germanes in the gas, r²SCAN+rVV10 with zero-point terms was off by 0.18 eV on average (8%), and missed our mark on the changes between like reactions (0.28 eV off, or about 100% of their mean size). On those molecules ωB97M-V (7%) and CCSD(T) (5%) met our marks. The highest step of one atom's removal didn't predict the measured activation energies of eight whole etches of Si and SiO₂, and missed our mark. Three of those, all by halogens or their atoms, had a stage for which no path to a stable product was found, and the other five were off by 0.8 eV on average (about 80%).", "In a random 44 steps with a whole barrier, a harder search from another seed moved that by a mean 0.04 eV (3%), and lowered no highest saddle by over 0.05 eV, but in two it found only a barrier 0.3 or 0.5 eV (5 or 48%) higher. Of eight with a partial or stray path, it lowered one by 1.05 eV (75% of those barriers' mean). Of 11 with no barrier, it gave a saddle in one. ", "Energies are electronic ones, extrapolated to no smearing, with no zero-point, thermal or entropy terms and no spin–orbit coupling. They hold for this slab and coverage, and the slab's size wasn't varied for this case.", "A lower adsorbed form may still lie nearby. "], "reacting_bonds": {"mechanism_searched": "The reacting Ge atom gains F, and the O atom from which it parts gains H. The proton goes by way of H₂O, which takes it and gives up one of its own.", "site_and_mechanism": "by a relay", "bonds_to_form": ["Ge49–F85", "O87–H86", "O73–H88"], "bonds_to_break": ["F85–H86", "O87–H88", "Ge49–O73"]}, "outcome": "Two saddles were found on the path. The step's largest rise is from the adsorbed complex to the products apart.", "values": [{"quantity": "barrier", "definition": "The energy of saddle 1 less that of the adsorbed complex. It's the path's largest rise from a minimum to a later saddle. The path itself starts 0.31 eV above the latter, and no barrier between those two was calculated.", "eV": {"r²SCAN+rVV10": 0.65, "CCSD(T) on a cluster": 0.88, "HSE06-D3(BJ)": 0.77, "rev-vdW-DF2": 0.59, "RPBE": 0.64, "ωB97M-V": 0.73}, "agreement": "The slab's 4 methods with dispersion span 0.18 eV, or 28% of r²SCAN+rVV10's value.", "zero_point_term_to_add_eV": {"r²SCAN+rVV10": -0.02}}, {"quantity": "saddle's energy from the gas", "definition": "The energy of saddle 1 less that of the reactants apart. It's negative where the saddle lies below the gas's level.", "eV": {"r²SCAN+rVV10": -0.94, "CCSD(T) on a cluster": -0.52, "HSE06-D3(BJ)": -0.7, "rev-vdW-DF2": -0.9, "RPBE": -0.1, "ωB97M-V": -0.73}, "agreement": "The slab's 4 methods with dispersion agree on the sign, and span 0.24 eV, or 26% of r²SCAN+rVV10's value. RPBE, without dispersion, has the same sign as r²SCAN+rVV10.", "zero_point_term_to_add_eV": {"r²SCAN+rVV10": 0.17}}, {"quantity": "reverse barrier", "definition": "The energy of saddle 1 less that of the path's end. It's the largest such rise on the way back from the path's end.", "eV": {"r²SCAN+rVV10": 0.29, "CCSD(T) on a cluster": 0.53, "HSE06-D3(BJ)": 0.36, "rev-vdW-DF2": 0.21, "RPBE": 0.44, "ωB97M-V": 0.45}, "agreement": "The slab's 4 methods with dispersion span 0.24 eV, or 83% of r²SCAN+rVV10's value.", "zero_point_term_to_add_eV": {"r²SCAN+rVV10": -0.03}}, {"quantity": "largest rise", "definition": "Each method's own largest rise from one state to a later one, between the reactants and the products, among the states that it calculated. In r²SCAN+rVV10 it's from the adsorbed complex to the products apart.", "eV": {"r²SCAN+rVV10": 1.3, "CCSD(T) on a cluster": 1.2, "HSE06-D3(BJ)": 1.23, "rev-vdW-DF2": 1.21, "RPBE": 0.64, "ωB97M-V": 1.19}, "agreement": "The slab's 4 methods with dispersion span 0.11 eV, or 8% of r²SCAN+rVV10's value.", "zero_point_term_to_add_eV": {"r²SCAN+rVV10": -0.17}}, {"quantity": "adsorption energy", "definition": "The energy of the adsorbed complex less that of the reactants apart. It's negative where the gas binds, before it reacts. Only places near the reacting sites were searched.", "eV": {"r²SCAN+rVV10": -1.59, "CCSD(T) on a cluster": -1.4, "HSE06-D3(BJ)": -1.47, "rev-vdW-DF2": -1.49, "RPBE": -0.74, "ωB97M-V": -1.45}, "agreement": "The slab's 4 methods with dispersion agree on the sign, and span 0.14 eV, or 9% of r²SCAN+rVV10's value. RPBE, without dispersion, has the same sign as r²SCAN+rVV10.", "zero_point_term_to_add_eV": {"r²SCAN+rVV10": 0.19}}, {"quantity": "reaction energy", "definition": "The energy of the products apart less that of the reactants apart. It's negative where the step releases energy. The surface after was relaxed from this path's end, and may not be in its lowest form.", "eV": {"r²SCAN+rVV10": -0.29, "CCSD(T) on a cluster": -0.2, "HSE06-D3(BJ)": -0.24, "rev-vdW-DF2": -0.28, "RPBE": -0.33, "ωB97M-V": -0.26}, "agreement": "The slab's 4 methods with dispersion agree on the sign, and span 0.05 eV, or 17% of r²SCAN+rVV10's value. RPBE, without dispersion, has the same sign as r²SCAN+rVV10.", "zero_point_term_to_add_eV": {"r²SCAN+rVV10": 0.02}}, {"quantity": "reaction energy before anything leaves", "definition": "The energy of the path's end less that of the reactants apart.", "eV": {"r²SCAN+rVV10": -1.23, "CCSD(T) on a cluster": -1.05, "HSE06-D3(BJ)": -1.06, "rev-vdW-DF2": -1.1, "RPBE": -0.54, "ωB97M-V": -1.18}, "agreement": "The slab's 4 methods with dispersion agree on the sign, and span 0.17 eV, or 14% of r²SCAN+rVV10's value. RPBE, without dispersion, has the same sign as r²SCAN+rVV10.", "zero_point_term_to_add_eV": {"r²SCAN+rVV10": 0.2}}, {"quantity": "desorption energy of what leaves", "definition": "The energy of the products apart less that of the path's end. It includes the surface's relaxation afterwards, and no barrier to it was searched for.", "eV": {"r²SCAN+rVV10": 0.94, "CCSD(T) on a cluster": 0.86, "HSE06-D3(BJ)": 0.83, "rev-vdW-DF2": 0.83, "RPBE": 0.21, "ωB97M-V": 0.91}, "agreement": "The slab's 4 methods with dispersion agree on the sign, and span 0.11 eV, or 12% of r²SCAN+rVV10's value. RPBE, without dispersion, has the same sign as r²SCAN+rVV10.", "zero_point_term_to_add_eV": {"r²SCAN+rVV10": -0.19}}], "rate_constants": {"about": "log₁₀ of rates in s⁻¹ over one saddle at one site, by harmonic transition-state theory. Each takes its method's energies, and r²SCAN+rVV10's quantum vibrations of the atoms that the zero-point terms cover, with those under 50 cm⁻¹ raised to that. The spread is that of the methods with dispersion. It isn't the whole error, since tunnelling, other paths, anharmonic motion and the other atoms' entropy are left out. None is given where a barrier is too low for the theory, or from a molecule that the method binds by under 3kT. They haven't been checked against measurements, and aren't rates of growth or etching.", "tables": [{"of": "From the adsorbed complex over saddle 1. The molecule can desorb instead, so this doesn't rank gases by how readily they react. The products lie above this saddle, so the whole step can be far slower.", "rates": [{"celsius": 25, "log10_per_second": {"r²SCAN+rVV10": 1.6, "CCSD(T) on a cluster": -2.3, "HSE06-D3(BJ)": -0.4, "rev-vdW-DF2": 2.6, "RPBE": 1.7, "ωB97M-V": 0.3}, "spread_in_decades": 4.9}, {"celsius": 250, "log10_per_second": {"r²SCAN+rVV10": 6.1, "CCSD(T) on a cluster": 3.9, "HSE06-D3(BJ)": 5.0, "rev-vdW-DF2": 6.7, "RPBE": 6.2, "ωB97M-V": 5.4}, "spread_in_decades": 2.8}, {"celsius": 600, "log10_per_second": {"r²SCAN+rVV10": 8.5, "CCSD(T) on a cluster": 7.1, "HSE06-D3(BJ)": 7.8, "rev-vdW-DF2": 8.8, "RPBE": 8.5, "ωB97M-V": 8.0}, "spread_in_decades": 1.7}]}, {"of": "Backwards from the path's end over saddle 1. The molecule can desorb instead, so this doesn't rank gases by how readily they react.", "rates": [{"celsius": 25, "log10_per_second": {"r²SCAN+rVV10": 7.2, "CCSD(T) on a cluster": 3.1, "HSE06-D3(BJ)": 6.0, "rev-vdW-DF2": 8.6, "RPBE": null, "ωB97M-V": 4.5}, "spread_in_decades": 5.5}, {"celsius": 250, "log10_per_second": {"r²SCAN+rVV10": 8.7, "CCSD(T) on a cluster": 6.4, "HSE06-D3(BJ)": 8.0, "rev-vdW-DF2": 9.5, "RPBE": null, "ωB97M-V": 7.2}, "spread_in_decades": 3.1}, {"celsius": 600, "log10_per_second": {"r²SCAN+rVV10": 9.4, "CCSD(T) on a cluster": 8.0, "HSE06-D3(BJ)": 9.0, "rev-vdW-DF2": 9.9, "RPBE": null, "ωB97M-V": 8.5}, "spread_in_decades": 1.9}]}]}, "notes": ["A separate search over sites and conformers found no product of this equation alone that lies more than 0.05 eV below this path's."], "states": {"about": "All of these are r²SCAN+rVV10's, unless a key names another method. An atom's number is its place in the cell, and a bonded neighbour is any atom within about 1.3 times the sum of the covalent radii, which at a saddle can be a mere contact. Energies count from the surface before the step, with any arriving gas far away. An imaginary wavenumber is from DFT's curvature along a direction that the optimiser's model gave, so its size is a lower limit. Stiff vibrations are the harmonic ones above 1300 cm⁻¹, of the atoms around the reacting bonds alone. Bader's charges are left out where their basins were doubtful, and on a slab with covalent bonds between like atoms, where their signs can mislead. Löwdin's are on another scale, and are too positive by the electrons that their orbitals miss, as their mean shows. A slab's gap and edges are those of the whole thin slab at its k-points, surface states and underside included, so they aren't the material's own. Those points omit Γ, so they can overstate even the slab's gap, and serve only to compare states. Where a molecule has no bound empty level, its LUMO is a state of its box. The dipole is the whole cell's, and is positive where its positive end is on top.", "in_order": [{"state": "the surface before the step", "is": "a minimum", "lengths_Å": {"Ge49–O73": 1.8}, "stiff_vibrations_per_cm": [2064, 3791], "bonded_neighbours_Å": {"Ge49": "O73 1.80, Ge42 2.44, Ge41 2.45, Ge52 2.51", "O73": "H74 0.96, Ge49 1.80"}, "loewdin_charges_e": {"Ge49": 0.52, "O73": -0.72, "mean of all atoms": 0.03}, "gap_eV": {"r²SCAN+rVV10": 1.4, "HSE06-D3(BJ)": 1.8}, "band_edges_from_the_vacuum_eV": {"r²SCAN+rVV10": {"highest_filled": -5.07, "lowest_empty": -3.67}, "HSE06-D3(BJ)": {"highest_filled": -5.31, "lowest_empty": -3.5}}, "dipole_e_Å": -0.13}, {"state": "the first arriving gas", "is": "a molecule of HF", "lengths_Å": {"F85–H86": 0.92}, "stiff_vibrations_per_cm": [4095], "bonded_neighbours_Å": {"F85": "H86 0.92", "H86": "F85 0.92"}, "loewdin_charges_e": {"F85": -0.46, "H86": 0.53, "mean of all atoms": 0.04}, "homo_lumo_gap_eV": {"r²SCAN+rVV10": 9.73, "HSE06-D3(BJ)": 10.74}}, {"state": "the second arriving gas", "is": "a molecule of H₂O", "lengths_Å": {"O87–H88": 0.96}, "stiff_vibrations_per_cm": [1643, 3811, 3912], "bonded_neighbours_Å": {"O87": "H88 0.96, H89 0.96", "H88": "O87 0.96"}, "loewdin_charges_e": {"O87": -0.73, "H88": 0.43, "mean of all atoms": 0.04}, "homo_lumo_gap_eV": {"r²SCAN+rVV10": 7.22, "HSE06-D3(BJ)": 7.97}}, {"state": "the adsorbed complex", "is": "a minimum off the path, the lowest that was found with the gas whole, which may lie at another site", "energy_eV": -1.59, "lengths_Å": {"O87–H86": 3.34, "F85–H86": 1.0, "O87–H88": 0.96, "H86–O73": 1.44, "O87–H74": 1.7}, "stiff_vibrations_per_cm": [1312, 1658, 2066, 2519, 3225, 3366, 3852], "bonded_neighbours_Å": {"O73": "H74 0.99, Ge49 1.83", "H74": "O73 0.99", "F85": "H86 1.00", "H86": "F85 1.00", "O87": "H88 0.96, H89 0.98", "H88": "O87 0.96"}, "loewdin_charges_e": {"O73": -0.68, "H74": 0.4, "F85": -0.5, "H86": 0.44, "O87": -0.7, "H88": 0.43, "mean of all atoms": 0.03}, "gap_eV": {"r²SCAN+rVV10": 1.39, "HSE06-D3(BJ)": 1.79}, "dipole_e_Å": -0.16}, {"state": "the path's start", "is": "a minimum", "energy_eV": -1.28, "lengths_Å": {"Ge49–F85": 3.71, "O87–H86": 1.42, "O73–H88": 1.62, "F85–H86": 1.0, "O87–H88": 1.0, "Ge49–O73": 1.83}}, {"state": "saddle 1", "is": "a saddle", "energy_eV": -0.94, "lengths_Å": {"Ge49–F85": 2.51, "O87–H86": 1.03, "O73–H88": 1.07, "F85–H86": 1.43, "O87–H88": 1.41, "Ge49–O73": 1.94}, "angles_deg": {"H86–F85–Ge49": 102, "O73–Ge49–F85": 78, "F85–H86–O87": 159, "H88–O87–H86": 88, "O87–H88–O73": 168, "Ge49–O73–H88": 115}, "imaginary_wavenumber_per_cm": 64, "stiff_vibrations_per_cm": [1606, 1726, 1960, 2058, 2694, 3224, 3849], "bonded_neighbours_Å": {"Ge49": "O73 1.94, Ge42 2.46, Ge41 2.47, Ge52 2.49", "O73": "H74 0.99, H88 1.07, Ge49 1.94", "F85": "none", "H86": "O87 1.03", "O87": "H89 0.96, H86 1.03", "H88": "O73 1.07"}, "loewdin_charges_e": {"Ge49": 0.51, "O73": -0.6, "F85": -0.61, "H86": 0.41, "O87": -0.68, "H88": 0.39, "mean of all atoms": 0.03}, "gap_eV": {"r²SCAN+rVV10": 1.42, "HSE06-D3(BJ)": 1.84}, "dipole_e_Å": -0.03}, {"state": "intermediate 1", "is": "a minimum", "energy_eV": -1.05, "lengths_Å": {"Ge49–F85": 1.94, "O87–H86": 0.98, "O73–H88": 1.0, "F85–H86": 1.76, "O87–H88": 1.65, "Ge49–O73": 2.04}}, {"state": "saddle 2", "is": "a saddle", "energy_eV": -1.01, "lengths_Å": {"Ge49–F85": 1.86, "O87–H86": 0.97, "O73–H88": 0.99, "F85–H86": 1.84, "O87–H88": 1.73, "Ge49–O73": 2.19}, "angles_deg": {"H86–F85–Ge49": 122, "O73–Ge49–F85": 75, "F85–H86–O87": 146, "H88–O87–H86": 85, "O87–H88–O73": 159, "Ge49–O73–H88": 115}, "imaginary_wavenumber_per_cm": 57, "stiff_vibrations_per_cm": [1627, 1660, 2040, 3280, 3344, 3646, 3860], "bonded_neighbours_Å": {"Ge49": "F85 1.86, O73 2.19, Ge52 2.50, Ge42 2.52, Ge41 2.53", "O73": "H88 0.99, H74 0.99, Ge49 2.19", "F85": "Ge49 1.86", "H86": "O87 0.97", "O87": "H89 0.96, H86 0.97", "H88": "O73 0.99"}, "loewdin_charges_e": {"Ge49": 0.64, "O73": -0.66, "F85": -0.52, "H86": 0.42, "O87": -0.7, "H88": 0.41, "mean of all atoms": 0.03}, "gap_eV": {"r²SCAN+rVV10": 1.35, "HSE06-D3(BJ)": 1.76}, "dipole_e_Å": -0.06}, {"state": "the path's end", "is": "a minimum", "energy_eV": -1.23, "lengths_Å": {"Ge49–F85": 1.8, "O87–H86": 0.97, "O73–H88": 0.98, "F85–H86": 1.85, "O87–H88": 1.82, "Ge49–O73": 3.05}, "stiff_vibrations_per_cm": [1636, 1658, 2074, 3520, 3664, 3686, 3873], "bonded_neighbours_Å": {"Ge49": "F85 1.80, Ge42 2.45, Ge41 2.46, Ge52 2.50", "O73": "H74 0.97, H88 0.98", "F85": "Ge49 1.80", "H86": "O87 0.97", "O87": "H89 0.96, H86 0.97", "H88": "O73 0.98"}, "loewdin_charges_e": {"Ge49": 0.57, "O73": -0.74, "F85": -0.49, "H86": 0.41, "O87": -0.71, "H88": 0.4, "mean of all atoms": 0.03}, "gap_eV": {"r²SCAN+rVV10": 1.44, "HSE06-D3(BJ)": 1.84}, "dipole_e_Å": -0.22}, {"state": "the surface after the step", "is": "a minimum", "lengths_Å": {"Ge49–F85": 1.76}, "stiff_vibrations_per_cm": [2073], "bonded_neighbours_Å": {"Ge49": "F85 1.76, Ge42 2.45, Ge41 2.45, Ge52 2.51", "F85": "Ge49 1.76"}, "loewdin_charges_e": {"Ge49": 0.59, "F85": -0.49, "mean of all atoms": 0.03}, "gap_eV": {"r²SCAN+rVV10": 1.4, "HSE06-D3(BJ)": 1.8}, "band_edges_from_the_vacuum_eV": {"r²SCAN+rVV10": {"highest_filled": -5.32, "lowest_empty": -3.92}, "HSE06-D3(BJ)": {"highest_filled": -5.56, "lowest_empty": -3.76}}, "dipole_e_Å": -0.31}, {"state": "the first leaving gas", "is": "a molecule of H₂O", "lengths_Å": {"O73–H88": 0.96}, "stiff_vibrations_per_cm": [1642, 3812, 3913], "bonded_neighbours_Å": {"O73": "H88 0.96, H74 0.96", "H88": "O73 0.96"}, "loewdin_charges_e": {"O73": -0.73, "H88": 0.43, "mean of all atoms": 0.04}, "homo_lumo_gap_eV": {"r²SCAN+rVV10": 7.22, "HSE06-D3(BJ)": 7.97}}, {"state": "the second leaving gas", "is": "a molecule of H₂O", "lengths_Å": {"O87–H86": 0.96}, "stiff_vibrations_per_cm": [1643, 3811, 3913], "bonded_neighbours_Å": {"H86": "O87 0.96", "O87": "H86 0.96, H89 0.96"}, "loewdin_charges_e": {"H86": 0.43, "O87": -0.73, "mean of all atoms": 0.04}, "homo_lumo_gap_eV": {"r²SCAN+rVV10": 7.22, "HSE06-D3(BJ)": 7.97}}]}, "structures": {"about": "Positions in Å of the reacting groups and the atoms that hold them, with the vacuum along +z. The minima and saddles are r²SCAN+rVV10's. The slab is periodic in its plane, so two bonded atoms may be printed a cell apart.", "the path's start": "Ge41 4.34 4.15 13.86; Ge42 7.13 7.03 14.14; Ge49 6.14 5.05 15.23; Ge52 7.97 3.33 15.28; O73 5.41 5.22 16.90; H74 4.62 4.65 16.96; F85 8.69 6.16 17.69; H86 8.03 5.68 18.27; O87 6.98 5.02 18.97; H88 6.30 5.04 18.24; H89 7.19 4.10 19.13", "saddle 1": "Ge41 4.37 4.18 13.89; Ge42 7.13 7.04 14.08; Ge49 6.25 5.06 15.24; Ge52 8.00 3.29 15.28; O73 5.30 5.10 16.93; H74 4.57 4.43 16.96; F85 7.99 5.96 16.81; H86 7.56 5.43 18.06; O87 6.93 5.05 18.78; H88 5.92 5.01 17.79; H89 7.27 4.19 19.02", "saddle 2": "Ge41 4.33 4.21 14.07; Ge42 7.10 6.95 14.01; Ge49 6.27 5.06 15.45; Ge52 8.02 3.29 15.29; O73 5.17 4.27 17.17; H74 4.36 3.71 17.20; F85 6.88 6.04 16.91; H86 7.19 5.26 18.55; O87 6.89 4.59 19.19; H88 5.68 4.23 18.01; H89 7.63 3.97 19.26", "the path's end": "Ge41 4.28 4.17 14.10; Ge42 7.14 6.98 13.94; Ge49 6.25 5.11 15.23; Ge52 8.01 3.33 15.29; O73 5.52 2.96 17.27; H74 4.59 2.92 17.56; F85 6.09 5.88 16.85; H86 6.74 5.20 18.43; O87 6.89 4.52 19.11; H88 6.02 3.35 18.01; H89 7.84 4.47 19.22"}, "run_times": ["search for the step's paths with the learned potential PET-MAD and D3(BJ) (89 atoms): 2,128 s on 16 vCPUs (AMD EPYC).", "starts for a second search with the learned potential PET-MAD and D3(BJ) (89 atoms): 198 s on 8 vCPUs (Intel Xeon).", "searches for saddles and their ends with a learned potential, and not DFT (89 atoms): 55 s on one shared H100.", "single points on a second search's paths with the learned potential PET-MAD and D3(BJ) (89 atoms): 47 s on 4 vCPUs (AMD EPYC).", "r²SCAN+rVV10 relaxation, with the learned potential PET-MAD choosing the steps, 11 runs (83 to 89 atoms): 83 to 448 s each on 16 vCPUs (AMD EPYC, AMD EPYC 9755, Intel Xeon, Intel Xeon 6975P-C).", "r²SCAN+rVV10 single point, with a search for lower electronic states, 16 runs (83 to 89 atoms): 123 to 558 s each on 16 vCPUs (AMD EPYC, AMD EPYC 9755, Intel Xeon).", "r²SCAN+rVV10 relaxation of a molecule in the DFT code, with the learned potential PET-MAD choosing the steps, 4 runs (2 to 3 atoms): 11 to 60 s each on 8 vCPUs (AMD EPYC, AMD EPYC 9755, Intel Xeon).", "r²SCAN+rVV10 single point of a molecule in the DFT code, with a search for lower electronic states, 4 runs (2 to 3 atoms): 12 to 28 s each on 8 vCPUs (AMD EPYC, AMD EPYC 9755).", "r²SCAN+rVV10 search for saddles and their ends in the DFT code, with the learned potential PET-MAD choosing the steps (89 atoms): 7,650 s on 16 vCPUs (Intel Xeon).", "search for the lowest product with the learned potential PET-MAD and D3(BJ), 2 runs (86 to 89 atoms): 124 to 234 s each on 16 vCPUs (AMD EPYC, Intel Xeon).", "first guesses at the step's saddles with the learned potential PET-MAD and D3(BJ) (86 atoms): 208 s on 16 vCPUs (AMD EPYC).", "relaxations with a learned potential, and not DFT (83 atoms): 17 s on one shared H100.", "checks of the proposed structures with the learned potential PET-MAD and D3(BJ) (86 atoms): 26 s on 8 vCPUs (AMD EPYC).", "rev-vdW-DF2 single point of a molecule in the DFT code, with a search for lower electronic states, 4 runs (2 to 3 atoms): 9 to 44 s each on 8 vCPUs (AMD EPYC, Intel Xeon).", "RPBE single point of a molecule in the DFT code, with a search for lower electronic states, 4 runs (2 to 3 atoms): 6 to 21 s each on 8 vCPUs (AMD EPYC, AMD EPYC 9755, Intel Xeon).", "HSE06-D3(BJ) single point of a molecule in the DFT code, with a search for lower electronic states, 4 runs (2 to 3 atoms): 12 to 40 s each on 8 vCPUs (AMD EPYC, Intel Xeon).", "ωB97M-V single point of a molecule in the DFT code, with a search for lower electronic states, 4 runs (2 to 3 atoms): 30 to 117 s each on 8 vCPUs (AMD EPYC, AMD EPYC 9755, Intel Xeon).", "rev-vdW-DF2 single point, with a search for lower electronic states (84 atoms): 143 s on 16 vCPUs (Intel Xeon).", "RPBE single point, with a search for lower electronic states (84 atoms): 93 s on 16 vCPUs (AMD EPYC).", "HSE06-D3(BJ) single point, with a search for lower electronic states (84 atoms): 1,172 s on 16 vCPUs (Intel Xeon 6975P-C).", "ωB97M-V single point, with a search for lower electronic states (84 atoms): 8,462 s on 16 vCPUs (Intel Xeon).", "rev-vdW-DF2 single points on 5 structures in the DFT code, with a search for lower electronic states (89 atoms): 1,098 s on 16 vCPUs (AMD EPYC 9755).", "RPBE single points on 5 structures in the DFT code, with a search for lower electronic states (89 atoms): 618 s on 16 vCPUs (Intel Xeon 6975P-C).", "HSE06-D3(BJ) single points on 5 structures in the DFT code, with a search for lower electronic states (89 atoms): 134 s on one H100.", "ωB97M-V single points on 5 structures in the DFT code, with a search for lower electronic states (89 atoms): 366 s on one H100.", "r²SCAN+rVV10 force constants by finite differences in the DFT code, 6 runs (83 to 89 atoms): 1,234 to 2,589 s each on 16 vCPUs (AMD EPYC, Intel Xeon, Intel Xeon 6975P-C).", "r²SCAN+rVV10 force constants by finite differences in the DFT code, 4 runs (2 to 3 atoms): 25 to 146 s each on 8 vCPUs (AMD EPYC, Intel Xeon).", "search for adsorbed complexes with the learned potential PET-MAD and D3(BJ), 2 runs (89 atoms): 383 to 774 s each on 16 vCPUs (AMD EPYC, Intel Xeon).", "single points of a molecule or a capped cluster in HSE06-D3(BJ), ωB97M-V, r²SCAN+rVV10, in a triple-zeta basis, in the DFT code, 10 runs (2 to 20 atoms): 3 to 65 s each on 8 vCPUs (AMD EPYC, Intel Xeon).", "CCSD(T) of a molecule or a capped cluster in a triple-zeta basis, with MP2 in a quadruple-zeta one, in the DFT code, 2 runs (14 to 15 atoms): 87 to 175 s each on 16 vCPUs (Intel Xeon).", "CCSD(T) of a molecule or a capped cluster in a triple-zeta basis, with MP2 in a quadruple-zeta one, in the DFT code, 4 runs (2 to 3 atoms): 4 to 7 s each on 8 vCPUs (AMD EPYC, Intel Xeon).", "CCSD(T) of a molecule or a capped cluster in a triple-zeta basis, with MP2 in a quadruple-zeta one, in the DFT code, 4 runs (20 atoms): 89 to 120 s each on 32 vCPUs (AMD EPYC 9755, Intel Xeon)."]}